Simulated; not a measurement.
{"formula": "Y5Pd2Pt", "space_group": "I4/mcm", "property": "electric field gradients and quadrupole couplings", "method": {"name": "r²SCAN", "program": "our DFT code", "known_error": "These runs use our DFT code's usual PAW data, as the ground state did."}, "notes": ["The gradients are for atoms at rest. Vzz is the tensor's principal value of largest size. A coupling is the size of eQVzz/h, for the isotope's tabulated quadrupole moment Q (Stone, IAEA, INDC(NDS)-0833, 2021). A site's number counts its element's sites in the structure's order.", "Spin–orbit coupling is left out, which can move the gradients at and beside Pt. In our tests it moved some heavy elements' by next to nothing, and Bi's in Bi₂Se₃ by over half.", "We haven't compared a gradient at Pt with measurement, so the known error doesn't cover it.", "The gradients are those of the magnetic state, whose order, uneven filling of the orbitals or slight distortion can give a site a gradient or an asymmetry that the structure's symmetry forbids. Where it makes a site's atoms differ, the largest is given. An NQR line leaves out the hyperfine field of that order, which would split it."], "caution": "Some of these results are doubtful; see the notes after them.", "values": {"sites": {"Y1": {"Vzz_1e21_V_per_m2": 5.72, "asymmetry": 0.0}, "Y2": {"Vzz_1e21_V_per_m2": 4.05, "asymmetry": 0.34}, "Pd": {"Vzz_1e21_V_per_m2": 11.6, "asymmetry": 0.24, "isotope": "105Pd", "quadrupole_coupling_size_MHz": 185, "highest_NQR_line_MHz": 54.9}, "Pt": {"Vzz_1e21_V_per_m2": -3.48, "asymmetry": 0.0, "Vzz_axis": "along c"}}}, "structure": {"cell": {"a": 7.259, "c": 14.872}, "sites": [["Y", "4c", 0, 0, 0], ["Y", "16l", 0.1709, 0.6709, 0.1493], ["Pd", "8h", 0.3682, 0.8682, 0], ["Pt", "4a", 0, 0, 0.25]], "relaxed_in": "r²SCAN", "starting_structure": "a calculated one from the Alexandria database"}, "ground_state": {"method": "r²SCAN", "program": "our DFT code", "energy_above_hull_meV_per_atom": 53, "magnetic_order": "ferromagnetic", "kind_of_order_is_decided_in_this_method": false}, "notes_on_the_results": {"notes": ["By Löwdin's projections in our DFT code, Pt's d orbitals hold 9.00 electrons, and dxy + dx²−y² − (dxz + dyz)/2 − dz² is −0.01, with z along the axis of Vzz. These counts move charge from anions to cations, so they compare only between sites with like neighbours, and to about 0.03 electron. A positive imbalance makes Vzz more positive, but uneven p orbitals, which aren't counted, often outweigh it.", "The gradient at Pd and Pt is what is left of large parts that cancel. In our repeats of gradients over 0.3 × 10²¹ V/m² that passed our other checks, our DFT code's and VASP's sizes differed by over a quarter at 3 of 36 sites of Pd.", "At Y1, Y2 and Pd, a coarser mesh of k-points may change the gradient by up to a quarter, or by 0.04 × 10²¹ V/m² where it is small.", "The remaining notes are on the crystal's structure and ground state.", "The magnetic order is undecided, since the lowest states are too close to rank with confidence. DFT often gives a metal weak moments that the real one lacks, so this one's may not be real."]}, "run_times": {"this_property": ["Our DFT code, r²SCAN single point with electric field gradients (16 atoms, 600 k-points, spin-polarised): 2.2 min on 16 vCPUs (Intel Xeon).", "Our DFT code, r²SCAN single point with electric field gradients on a coarser k-mesh as a check (16 atoms, 245 k-points, spin-polarised): 8.8 min on 4 vCPUs (Intel Xeon).", "Our DFT code, r²SCAN single point (16 atoms, 245 k-points, spin-polarised): 67 s on 16 vCPUs (Intel Xeon).", "Together these used 89 vCPU-minutes."]}}